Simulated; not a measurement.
{"material": "P6₃/mmc PtSn(10-11) on I4/mmm TaNi₂(112)", "family": "joints between two conductors", "design": {"substrate": "TaNi2", "film": "PtSn", "fit": 1}, "method": "One abrupt interface between two stoichiometric slabs in vacuum, at 0 K, with the film strained to the substrate. Indices are on the axes of each space group's standard setting. Each crystal was relaxed beforehand in r²SCAN+rVV10 in VASP. The learned potential PET-MAD ranked its faces and endings, and with D3 chose the arrangement, and but for magnetic metals and some other magnets set the film's thinning and inner displacements and each slab's far face, which DFT holds as they are. r²SCAN+rVV10 in our DFT code (PAW, 480 eV, dipole correction) relaxed up to 6 Å on each side of the interface, and the same atoms of each slab alone, for up to three pairs of endings. The values are those of the pair with the highest work of separation less the cost of its two cuts, which is the potential's less what the bare slabs gain in DFT.", "check_against_measurements": {"summary": "The works were compared with published values for 30 pairs. The 6 pairs of solid elements, whose values rest on estimated surface energies, were 0.27 J/m² off (root mean square), but the 24 of a metal on a carbide, nitride or boride, mostly measured as liquid drops and then raised by 28% (the median by which the solid metals' calculated surface energies exceed their liquids' measured surface tensions), were 1.3 J/m² too high on average, and their differences hardly beat predicting none (1.15 against 1.26 J/m²). The work functions of 41 faces, nearly all of elements, were 0.31 eV off, and 0.11 eV too low on average. Works between other compounds, and the distance, are unchecked. About a fifth of the library was added after this comparison: most of its magnets, ordered alloys and semimetals, every crystal of over 24 atoms, and those with Pr, Nd or a noble gas.", "properties": {"work of separation": {"bar": "missed, with an error in a change of 1.18 J/m², against a bar of 0.45 and 1.44 for predicting no change", "least_change_taken_as_resolved": "1.45 J/m²"}, "contact potential": {"bar": "missed, with an error in a change of 0.41 eV, against a bar of 0.30 and 0.82 for predicting no change", "least_change_taken_as_resolved": "0.45 eV"}}}, "warnings": ["Nothing tests how far the two crystals would react in time, or whether this interface could be grown. Other faces, endings or oxygen contents can give very different values."], "caution": "Some of these results are doubtful; see the notes after them.", "substrate": {"formula": "TaNi2", "space_group": "I4/mmm", "lattice_lengths_A": [3.135, 3.135, 7.807], "face": "(112)", "cells_in_the_ending": 1, "outer_planes_before_relaxing": "Ni, Ta at 0.6 Å, Ni at 1.3 Å, Ni at 1.9 Å", "on_the_relaxed_bare_face": "each element's outermost atom lies at a depth of 0.0 Å for Ni and 0.4 Å for Ta", "bare_work_function_eV": 3.87}, "film": {"formula": "PtSn", "space_group": "P6_3/mmc", "lattice_lengths_A": [4.128, 4.128, 5.466], "face": "(10-11)", "cells_in_the_ending": 1, "outer_planes_before_relaxing": "Pt, PtSn at 1.4 Å, Sn at 1.7 Å, Pt at 3.0 Å", "on_the_relaxed_bare_face": "each element's outermost atom lies at a depth of 0.0 Å for Pt and 1.1 Å for Sn", "note": "The lattice lengths are the unstrained crystal's, and the bare levels the strained film's.", "bare_work_function_eV": 4.82}, "fit": "3 cells of PtSn(10-11) on 4 of TaNi₂(112), with [01-1-1] along [1-10], in 79.6 Å² and 120 atoms; the film is strained by +2.0% and −3.5% in the plane and +1.1% along its normal", "values": {"work_of_separation_J_per_m2": 3.81, "shortest_distance_across_A": 2.55, "contact_potential_eV": 0.95}, "standard_errors": {"work_of_separation_J_per_m2": 0.09, "contact_potential_eV": 0.2, "shortest_distance_across_A": 0.02}, "definitions": {"work_of_separation_J_per_m2": "The energy to part the interface into two relaxed slabs, with the film still strained.", "shortest_distance_across_A": "The shortest distance between an atom of the substrate and one of the film.", "contact_potential_eV": "The film's work function less the substrate's, on the bare faces that join.", "standard_errors": "Rough allowances for tied endings, a field in a slab, charge in r²SCAN's bands or a semimetal's gap on the k-mesh. They aren't statistical, and leave out the method's own error."}, "search": ["the learned potential PET-MAD, with D3's dispersion, relaxed 96 placings of 6 pairs of endings, and has a work of separation of 3.99 J/m² for this one", "TaNi₂ ends, before relaxing and in one cell of its face, in Ni, Ta at 0.6 Å, Ni at 1.3 Å, Ni at 1.9 Å", "PtSn ends, before relaxing and in one cell of its face, in Pt, PtSn at 1.4 Å, Sn at 1.7 Å, Pt at 3.0 Å"], "other_endings": ["in the same DFT with TaNi₂ ending in Ta, Ni at 0.6 Å, Ni at 1.3 Å, Ta at 1.9 Å, which ranks 0.09 J/m² behind: contact potential +1.36 eV and work of separation 4.00 J/m², with a bare work function of 3.46 eV for TaNi₂ and Pt–Ni nearest across (its joined cell's furthest atom, of Pt, moved 1.73 Å; less sure, for a rearranged joined cell)", "in the same DFT with TaNi₂ ending in Ni, Ni at 0.6 Å, Ta at 1.3 Å, Ni at 1.9 Å, which ranks 0.16 J/m² behind: contact potential +0.30 eV and work of separation 3.91 J/m², with a bare work function of 4.52 eV for TaNi₂ and Sn–Ni nearest across (its joined cell's furthest atom, of Sn, moved 1.49 Å; less sure, for a rearranged joined cell)", "another pair of endings ties with the first, in this ranking or in the potential's alone, so its values could have come first"], "bonding": "shortest distance across 2.55 Å (Pt–Ni, the film's atom first); contacts within 1.17 times their covalent radii and 0.7 Å of both atoms' shortest: Pt–Ni 20.1 per nm² at 2.55–3.04 Å, Pt–Ta 11.3 per nm² at 2.58–2.82 Å, Sn–Ni 6.3 per nm² at 2.75–3.02 Å, Sn–Ta 3.8 per nm² at 2.95–3.14 Å", "structure": {"cell_A": [[8.867, 0.0, 0.0], [0.0, 8.978, 0.0], [0.0, 0.0, 35.84]], "symbols": "Ni Ta Ni Ni Ta Ni Ni Ta Ni Ni Ta Ni Ni Ta Ni Ni Ta Ni Ni Ta Ni Ni Ta Ni Ni Ta Ni Ni Ta Ni Ni Ta Ni Ni Ta Ni Ni Ta Ni Ni Ta Ni Ni Ta Ni Ni Ta Ni Ni Ta Ni Ni Ta Ni Ni Ta Ni Ni Ta Ni Ni Ta Ni Ni Ta Ni Ni Ta Ni Ni Ta Ni Sn Pt Sn Pt Sn Pt Sn Pt Sn Pt Sn Pt Sn Pt Sn Pt Sn Pt Sn Pt Sn Pt Sn Pt Sn Pt Sn Pt Sn Pt Sn Pt Sn Pt Sn Pt Sn Pt Sn Pt Sn Pt Sn Pt Sn Pt Sn Pt", "substrate_atoms": 72, "positions_from_the_learned_potential_A": [[8.86, 4.21, 6.88], [2.21, 1.02, 7.31], [4.43, 2.04, 8.01], [2.21, 3.3, 8.41], [8.86, 4.34, 9.23], [2.21, 1.07, 9.75], [8.86, 2.11, 10.55], [2.22, 3.29, 11.12], [4.43, 4.39, 11.8], [2.23, 1.09, 12.36], [0.02, 2.17, 13.07], [2.26, 3.34, 13.69], [0.04, 4.4, 14.38], [2.18, 1.11, 15.0], [4.3, 2.22, 15.74], [2.1, 3.39, 16.34], [0.16, 8.82, 17.01], [2.44, 1.06, 17.49], [8.86, 8.7, 6.88], [2.21, 5.51, 7.31], [4.43, 6.53, 8.01], [2.21, 7.79, 8.41], [8.86, 8.82, 9.23], [2.21, 5.56, 9.75], [8.86, 6.6, 10.55], [2.22, 7.78, 11.12], [4.43, 8.87, 11.8], [2.2, 5.56, 12.37], [8.87, 6.66, 13.08], [2.17, 7.84, 13.64], [8.81, 8.9, 14.43], [2.25, 5.57, 15.02], [4.57, 6.68, 15.64], [2.37, 7.88, 16.15], [8.71, 4.47, 16.87], [1.66, 5.92, 17.46], [4.42, 4.21, 6.88], [6.64, 1.02, 7.31], [8.86, 2.04, 8.01], [6.64, 3.3, 8.41], [4.43, 4.34, 9.23], [6.65, 1.07, 9.75], [4.43, 2.11, 10.55], [6.65, 3.29, 11.12], [8.87, 4.39, 11.8], [6.66, 1.11, 12.31], [4.43, 2.19, 13.09], [6.68, 3.39, 13.56], [4.49, 4.39, 14.51], [6.63, 1.17, 14.88], [8.78, 2.16, 15.66], [6.49, 3.43, 16.03], [4.63, 8.97, 16.84], [6.88, 1.22, 17.38], [4.42, 8.7, 6.88], [6.64, 5.51, 7.31], [8.86, 6.53, 8.01], [6.64, 7.79, 8.41], [4.43, 8.82, 9.23], [6.65, 5.56, 9.75], [4.43, 6.6, 10.55], [6.65, 7.78, 11.12], [8.87, 8.87, 11.8], [6.64, 5.59, 12.31], [4.41, 6.65, 13.08], [6.59, 7.88, 13.55], [4.37, 8.92, 14.37], [6.68, 5.63, 14.89], [0.07, 6.67, 15.66], [6.85, 8.0, 15.98], [4.36, 4.47, 17.08], [6.47, 6.06, 17.31], [4.28, 4.64, 28.96], [1.55, 4.89, 28.66], [1.92, 2.29, 28.55], [3.24, 6.58, 27.31], [1.59, 4.87, 25.97], [1.84, 2.15, 25.73], [5.06, 5.44, 25.56], [3.44, 3.76, 24.26], [1.82, 2.07, 22.91], [5.03, 5.31, 22.75], [2.31, 5.61, 22.59], [0.6, 3.94, 21.22], [5.02, 5.23, 20.06], [2.33, 5.54, 19.92], [2.44, 2.91, 19.52], [3.94, 6.88, 18.17], [7.24, 1.65, 28.96], [4.51, 1.89, 28.66], [4.87, 8.27, 28.55], [6.2, 3.59, 27.31], [4.55, 1.88, 25.97], [4.8, 8.14, 25.73], [8.02, 2.44, 25.56], [6.4, 0.76, 24.26], [4.76, 8.06, 22.93], [7.97, 2.38, 22.85], [5.21, 2.57, 22.55], [3.65, 0.99, 21.06], [7.51, 2.14, 20.3], [4.67, 2.08, 18.48], [5.51, 8.62, 19.6], [6.71, 3.86, 18.55], [1.33, 7.63, 28.96], [7.46, 7.88, 28.66], [7.83, 5.28, 28.55], [0.28, 0.6, 27.31], [7.5, 7.86, 25.97], [7.75, 5.15, 25.73], [2.11, 8.43, 25.56], [0.48, 6.75, 24.26], [7.72, 5.06, 22.98], [2.1, 8.34, 22.7], [8.3, 8.65, 22.55], [6.7, 6.95, 21.32], [2.01, 8.27, 19.74], [8.21, 8.61, 19.54], [8.45, 5.88, 19.45], [0.26, 2.25, 18.23]], "relaxed_positions_A": [[8.86, 4.21, 6.88], [2.21, 1.02, 7.31], [4.43, 2.04, 8.01], [2.21, 3.3, 8.41], [8.86, 4.34, 9.23], [2.21, 1.07, 9.75], [8.86, 2.11, 10.55], [2.22, 3.29, 11.12], [4.43, 4.39, 11.8], [2.23, 1.06, 12.38], [0.02, 2.16, 13.08], [2.25, 3.32, 13.7], [0.03, 4.39, 14.39], [2.19, 1.08, 15.03], [4.34, 2.23, 15.69], [2.12, 3.37, 16.36], [0.09, 8.81, 17.02], [2.37, 1.01, 17.52], [8.86, 8.7, 6.88], [2.21, 5.51, 7.31], [4.43, 6.53, 8.01], [2.21, 7.79, 8.41], [8.86, 8.82, 9.23], [2.21, 5.56, 9.75], [8.86, 6.6, 10.55], [2.22, 7.78, 11.12], [4.43, 8.87, 11.8], [2.2, 5.55, 12.37], [8.88, 6.66, 13.08], [2.19, 7.81, 13.66], [8.84, 8.9, 14.41], [2.25, 5.54, 15.03], [4.53, 6.68, 15.65], [2.32, 7.85, 16.18], [8.71, 4.45, 16.88], [1.76, 5.76, 17.46], [4.42, 4.21, 6.88], [6.64, 1.02, 7.31], [8.86, 2.04, 8.01], [6.64, 3.3, 8.41], [4.43, 4.34, 9.23], [6.65, 1.07, 9.75], [4.43, 2.11, 10.55], [6.65, 3.29, 11.12], [8.87, 4.39, 11.8], [6.65, 1.1, 12.31], [4.42, 2.18, 13.09], [6.67, 3.38, 13.57], [4.49, 4.4, 14.49], [6.65, 1.16, 14.9], [8.8, 2.15, 15.66], [6.5, 3.44, 16.02], [4.6, 8.98, 16.84], [6.82, 1.22, 17.39], [4.42, 8.7, 6.88], [6.64, 5.51, 7.31], [8.86, 6.53, 8.01], [6.64, 7.79, 8.41], [4.43, 8.82, 9.23], [6.65, 5.56, 9.75], [4.43, 6.6, 10.55], [6.65, 7.78, 11.12], [8.87, 8.87, 11.8], [6.65, 5.58, 12.32], [4.41, 6.65, 13.09], [6.61, 7.87, 13.56], [4.39, 8.93, 14.36], [6.67, 5.62, 14.91], [0.05, 6.66, 15.67], [6.81, 7.99, 15.99], [4.37, 4.48, 17.09], [6.47, 6.05, 17.31], [4.27, 4.63, 28.97], [1.53, 4.87, 28.67], [1.9, 2.28, 28.57], [3.22, 6.57, 27.33], [1.57, 4.86, 25.98], [1.83, 2.14, 25.75], [5.05, 5.42, 25.57], [3.42, 3.74, 24.28], [1.79, 2.07, 22.92], [5.03, 5.3, 22.79], [2.3, 5.62, 22.59], [0.56, 3.96, 21.24], [5.01, 5.19, 20.09], [2.35, 5.45, 19.92], [2.38, 2.82, 19.58], [3.94, 6.9, 18.22], [7.22, 1.64, 28.97], [4.49, 1.88, 28.67], [4.86, 8.26, 28.57], [6.18, 3.58, 27.33], [4.53, 1.87, 25.98], [4.78, 8.13, 25.75], [8.0, 2.43, 25.57], [6.38, 0.75, 24.28], [4.75, 8.03, 22.94], [7.97, 2.35, 22.89], [5.21, 2.56, 22.58], [3.65, 0.96, 21.12], [7.49, 2.12, 20.34], [4.58, 2.09, 18.43], [5.51, 8.64, 19.63], [6.69, 3.83, 18.55], [1.31, 7.62, 28.97], [7.45, 7.87, 28.67], [7.81, 5.27, 28.57], [0.27, 0.58, 27.33], [7.49, 7.85, 25.98], [7.74, 5.13, 25.75], [2.09, 8.42, 25.57], [0.47, 6.74, 24.28], [7.7, 5.03, 23.01], [2.08, 8.35, 22.75], [8.28, 8.63, 22.58], [6.7, 6.92, 21.32], [2.0, 8.19, 19.81], [8.22, 8.6, 19.57], [8.47, 5.89, 19.45], [0.22, 2.22, 18.23]], "largest_force_eV_per_A": 0.024}, "notes_on_the_results": {"warnings": ["The joined cell has rearranged, moving an atom of Pt in PtSn by 1.5 Å, and another search could end elsewhere."]}, "run_times": ["structure search with the learned potential PET-MAD and D3 (120 atoms): 337 s on 16 vCPUs (Intel Xeon).", "r²SCAN+rVV10 relaxation of a slab in our DFT code, 7 runs (48 to 120 atoms): 32 to 549 s each on 16 vCPUs (Intel Xeon).", "r²SCAN+rVV10 single point of a slab in our DFT code, 7 runs (48 to 120 atoms): 58 to 654 s each on 16 vCPUs (Intel Xeon)."]}